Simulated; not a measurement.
{"formula": "La2CuAg", "space_group": "Amm2", "property": "plasma frequency and Fermi velocity", "method": {"name": "r²SCAN", "program": "The DFT code and BoltzTraP2 26.3.1", "known_error": "In our tests on 28 metals, its plasma frequencies missed the measured ones by 13% in the median and were mostly too high, most of all in the magnets Fe and FeSn, at 1.7 and 2.6 times the measured."}, "notes": ["BoltzTraP2 interpolated the bands from 2169 irreducible k-points. The sums over the Fermi surface are at 300 K, without spin–orbit coupling. The plasma frequency is Drude's, unscreened. All electrons are taken to have one mean free path λ, which isn't calculated. Correlations that make electrons heavier are left out.", "These are the figures of the magnetic order that is given, and can change much with that order."], "caution": "The crystal's structure or ground state is in some doubt; see the notes after the results.", "values": {"plasma_frequency_eV": 3.44, "rms_fermi_velocity_1e5_m_per_s": 3.82, "resistivity_times_mean_free_path_1e-16_ohm_m2": 17.1, "lowest_plasma_frequency_eV": 3.14, "highest_plasma_frequency_eV": 3.71, "resistivity_times_mean_free_path_along_best_axis_1e-16_ohm_m2": 15.5, "resistivity_times_mean_free_path_along_worst_axis_1e-16_ohm_m2": 20.0, "spin_polarisation_of_current_percent": -7}, "structure": {"cell": {"a": 4.75, "b": 4.083, "c": 11.141}, "sites": [["La", "2a", 0, 0, 0], ["La", "2b", 0.5, 0, 0.2826], ["Cu", "2a", 0, 0, 0.7103], ["Ag", "2b", 0.5, 0, 0.573]], "relaxed_in": "r²SCAN", "starting_structure": "a calculated one from the Alexandria database"}, "ground_state": {"method": "r²SCAN", "program": "dft", "energy_above_hull_meV_per_atom": 33, "magnetic_order": "ferromagnetic", "kind_of_order_is_decided_in_this_method": false}, "notes_on_the_results": {"notes": ["The plasma frequency is 3.71 eV along b, 3.46 along a and 3.14 along c, with a root mean square of 3.44.", "The resistivity times λ is 15.5 × 10⁻¹⁶ Ω m² along b, 16.5 along a and 20.0 along c, with a harmonic mean of 17.1.", "The mean plasma frequency is 2.35 eV for the majority spin and 2.51 eV for the minority spin, which add in squares. In these sums the two spins have 0.46 and 0.39 states per eV and atom, with root-mean-square velocities of 3.55 and 4.11 × 10⁵ m/s. With one relaxation time, the current's spin polarisation is 7%, in favour of the minority spin.", "The remaining notes are on the crystal's structure and ground state.", "The crystal's relaxation began in space group Pm with 4 atoms in the primitive cell, and ended within 0.03 Å of the higher symmetry of space group Amm2.", "Another structure of this formula, one from OQMD in space group Pmc2_1, lies 16 meV per atom below the crystal.", "The magnetic order is undecided, since a rougher run with opposed spins, which are slight within the atomic spheres, ended near or below parallel spins and wasn't followed up. DFT often gives a metal weak moments that the real one lacks, so this one's may not be real."]}, "run_times": {"this_property": ["r²SCAN single point with band energies, 9 runs (4 atoms, 1,920 k-points, spin-polarised): from 19 s (bands at 136 k-points) to 78 s (bands at 320 k-points) on 16 vCPUs, summing to 5.6 min.", "BoltzTraP2, band interpolation and Boltzmann transport, 4 runs (4 atoms): from 3 s (8 bands, 136 irreducible k-points) to 23 s (9 bands, 2,169 irreducible k-points) on 4 vCPUs (AMD EPYC), summing to 35 s.", "Together these used 92 vCPU-minutes."]}}